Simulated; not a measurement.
{"formula": "Ag3NiBr8", "space_group": "C2/m", "property": "altermagnetism and spin splitting", "method": {"name": "r²SCAN+U+rVV10 (U = 2.4 eV on Ni)", "program": "dft", "known_error": "Its classing of a given order agreed with a second analysis for all 137 antiferromagnets in our tests, so it is as sure as the calculated order and structure."}, "notes": ["In the calculated order, spins are opposed in all of the Ni–Ni pairs at 7.13 Å and in none at 7.40 Å. The real crystal's pattern can be another.", "The remaining notes are on the crystal's structure and ground state.", "r²SCAN+U+rVV10 can choose the wrong magnetic order, or give one to a crystal that really has none."], "caution": "The crystal's structure or ground state is in some doubt; see the notes after the results.", "structure": {"cell": {"a": 14.195, "b": 7.404, "c": 7.13, "beta": 122.38}, "sites": [["Ag", "2a", 0, 0, 0], ["Ag", "4e", 0.25, 0.25, 0], ["Ni", "2b", 0, 0.5, 0], ["Br", "4i", 0.2601, 0, 0.2651], ["Br", "4i", 0.2772, 0, 0.7656], ["Br", "8j", -0.0064, 0.2544, 0.7461]], "relaxed_in": "r²SCAN+U+rVV10 (U = 2.4 eV on Ni)", "starting_structure": "a calculated one from the Alexandria database"}, "values": {"is_altermagnet": false, "largest_spin_moment_within_a_sphere_μB": 1.64}, "ground_state": {"method": "r²SCAN+U+rVV10", "program": "dft", "energy_above_hull_meV_per_atom": 25, "magnetic_order": "antiferromagnetic"}, "notes_on_the_results": {"notes": ["It isn't an altermagnet, since a translation takes one spin's atoms to the other's, which makes the two spins' bands the same at every k-point. None of the orders that were searched is one.", "The remaining notes are on the crystal's structure and ground state.", "The crystal comes out as a metal with its U, which suits insulators: a U favours moments, and an order of charges or orbitals that would open a gap can be missed."]}}